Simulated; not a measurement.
{"layers_of": "Cp", "formula": "C5H5", "series": "Only the coverage changes.", "abbreviations": {"Cp": "cyclopentadienyl, C5H5"}, "face": "CoSi(100)", "about": "Part of a network of reactions for the thermal atomic layer deposition of CoSi on itself. The slab was cut from the crystal at rev-vdW-DF2's lattice (a = 4.419 Å), and is 7.5 Å thick, with its lowest 50% of atoms held and Co and Si outermost. In rev-vdW-DF2 it had the lowest surface energy, by only 1 to 3%, of 29 endings of 6 low-index faces that aren't polar, each in its smallest cell, at chemical potentials midway between those of the film's equilibria with its two neighbouring solids. In rev-vdW-DF2's tests of this slab with Cl, CO and an adatom, a finer k-mesh than the energies' moved an energy of adsorption by up to 0.008 eV (0.5%), a wider cell (where the site was the same) by 0.005 eV (0.3%), and more held layers by 0.01 eV (0.7%), where the percentages are of those energies' mean size. The clean slab has no moment in rev-vdW-DF2, but r²SCAN+rVV10 has a magnetic state that is 20 meV an atom lower, which isn't used.", "method": "Plane-wave PAW DFT in our DFT code. rev-vdW-DF2 made the structures and vibrations, from starts that learned potentials proposed, and r²SCAN+rVV10, optB88-vdW and RPBE are single points on those structures. optB88-vdW is close kin to rev-vdW-DF2, so their agreement shows little. RPBE has no dispersion, so it binds large fragments too weakly, to the slab and to each other. A star marks what is adsorbed. Energies are electronic, with no zero-point energy unless they say so. PET-MAD ran with D3 dispersion. The slab is Co64Si64, with its lowest 64 atoms held, in a cell of 1.56 nm² by 25 Å, with a dipole correction. Its k-mesh is 2×2 shifted for structures and 2×2 shifted for energies, which are extrapolated from a Gaussian smearing of 0.2 eV. Each energy had a search for lower electronic states. rev-vdW-DF2's also tested for a magnet, and the other methods have spin only where it found one. Each layer is the lowest that was found with every copy whole and touching the slab, and with no atom of the slab over about 1.8 Å from its site. It has to repeat with the cell, so an order that doesn't fit is missed. Copies may not come within bonding distance, of about 1.25 single bonds, except by metal, Si or B atoms, or as bare P. Nothing here tests a layer against breaking up, or against a compound of the film. The cell holds only a few copies, and some counts can't pack evenly in it. So where the binding jumps, and by how much, depends on the cell as well as on the ligand. ", "known_errors": ["Against 9 binding energies of H, O and small molecules on Ru, Rh and Ir, derived from measurements, the mean absolute error was 0.33 eV (29% of the mean size) in rev-vdW-DF2, 0.49 (43%) in r²SCAN+rVV10, 0.33 (29%) in optB88-vdW and 0.29 (25%) in RPBE. In rev-vdW-DF2, all of them were too strong. RPBE's error is mostly that of NH₃ and two alkanes, which it binds too weakly or not at all. In rev-vdW-DF2, 7 differences between them of over 0.2 eV (0.61 on average) were 25% off, and 100% had the right sign. So rev-vdW-DF2 missed our pass mark (0.2 eV and 25%, with differences under 50% off and 85% right in sign). Trends between faces are barely tested. No measured case had a halogen, a precursor or a large ligand, or was on Mo or a compound.", "Against the 7 densest layers seen in vacuum on Ru and Rh, the mean absolute error was 0.10 of a layer (17% of the mean size) in rev-vdW-DF2, 0.14 (23%) in r²SCAN+rVV10, 0.10 (17%) in optB88-vdW and 0.08 (14%) in RPBE. Ours end where one more molecule binds by under 30 kT, partly at assumed temperatures, and Cl's and Br's were 56% and 31% too dense in rev-vdW-DF2, though slow sticking may limit the measured ones. Against 2 measured falls of binding with coverage on Ru, the mean absolute error was 0.18 eV (41% of the mean size) in rev-vdW-DF2, 0.15 (34%) in r²SCAN+rVV10, 0.18 (40%) in optB88-vdW and 0.07 (16%) in RPBE. So rev-vdW-DF2 met our pass mark (20% in the layers, and 0.2 eV and 50% in the falls). No measured case was of a large ligand, or on Mo or a compound.", "For 42 random fragments and faces, a search twice as long from another seed differed by 0.010 eV a copy on average over 216 counts (4% of their mean change with coverage), and 0.24 at worst, where no atom of the slab had moved by over 0.8 Å. Where one had, it was 0.037 eV a copy on average over 69 counts (11% of their mean change with coverage), and 0.23 at worst.", "In 54 random cases with no spin in the narrower cells, VASP's r²SCAN+rVV10 gave the changes in a copy's mean energy with coverage within 0.011 eV of this program's on average (2.4% of their mean size), and 0.05 eV at worst."], "search": "At each count the learned potential PET-MAD began 64 to 96 relaxations, of ordered and random arrangements and of changes to the lowest. Another learned potential also ranked the lowest, with short anneals. DFT relaxed up to 5 of each count, and a lower one may exist.", "reaction": "5 CH4(g) → (Cp)* + 7.5 H2(g)", "how_to_read": "A further copy's energy is the mean for those added since the row before. Structures have z from the clean slab's highest atom, and leave out H. Distances between copies leave out H.", "clean_face_in_rev-vdW-DF2": {"sides_Å": [[12.5, 0.0], [0.0, 12.5]], "repeats_of_its_smallest_cell": 8, "work_function_eV": 4.79, "highest_atoms_Å": "Si 10.94 6.82 -2.17; Si 4.69 6.82 -2.17; Si 7.82 3.70 -2.17; Si 10.94 0.57 -2.17; Si 1.57 3.70 -2.17; Si 4.69 0.57 -2.17; Si 7.82 9.95 -2.17; Si 1.57 9.95 -2.17; Co 8.74 7.79 -2.16; Co 2.49 7.79 -2.16; Co 5.61 4.66 -2.16; Co 8.73 1.54 -2.16; Co 11.86 4.66 -2.16; Co 2.49 1.54 -2.16; Co 5.61 10.91 -2.16; Co 11.86 10.91 -2.16; Co 7.86 5.62 -0.86; Co 1.61 5.62 -0.86; Co 4.73 2.49 -0.86; Co 7.86 11.87 -0.86; Co 10.98 2.49 -0.86; Co 1.61 11.87 -0.86; Co 4.73 8.74 -0.86; Co 10.98 8.74 -0.86; Si 9.98 4.67 -0.64; Si 3.73 4.67 -0.64; Si 6.86 1.55 -0.64; Si 9.98 10.92 -0.64; Si 0.61 1.55 -0.64; Si 3.73 10.92 -0.64; Si 6.86 7.80 -0.64; Si 0.61 7.80 -0.64; Si 9.47 7.20 0.00; Si 3.22 7.20 0.00; Si 6.35 4.07 0.00; Si 9.47 0.95 0.00; Si 0.10 4.07 0.00; Si 3.22 0.95 0.00; Si 6.35 10.32 0.00; Si 0.10 10.32 0.00; Co 11.59 6.20 -0.07; Co 5.34 6.20 -0.06; Co 8.46 3.08 -0.06; Co 11.59 12.45 -0.06; Co 2.21 3.08 -0.06; Co 5.34 12.45 -0.06; Co 8.46 9.32 -0.06; Co 2.21 9.32 -0.06"}, "layers": [{"copies": 1, "per_nm²": 0.6, "each_further_copy_eV": {"rev-vdW-DF2": 4.8, "r²SCAN+rVV10": 5.43, "optB88-vdW": 4.78, "RPBE": 6.36, "range": "1.58 eV, 30% of their mean size (0.65 eV without RPBE)", "signs": "agree"}, "in_rev-vdW-DF2": {"copies_by_their_bonds": {"C to 1 Co (×2); C to 1 Si": 1}, "bonds_to_the_slab_Å": {"C–Co": "2.13 to 2.21", "C–Si": "2.01"}, "mean_bader_charge_e": -0.57, "work_function_eV": 4.55, "largest_move_of_a_slab_atom_Å": 0.19, "structure_Å": "C 4.44 -0.29 1.98; C 5.66 0.40 2.21; C 5.34 1.77 2.59; C 3.99 1.94 2.58; C 3.33 0.72 2.10"}}, {"copies": 2, "per_nm²": 1.3, "each_further_copy_eV": {"rev-vdW-DF2": 4.74, "r²SCAN+rVV10": 5.39, "optB88-vdW": 4.71, "RPBE": 6.38, "range": "1.67 eV, 31% of their mean size (0.68 eV without RPBE)", "signs": "agree"}, "mean_of_all_copies_eV": {"rev-vdW-DF2": 4.77, "r²SCAN+rVV10": 5.41, "optB88-vdW": 4.75, "RPBE": 6.37}, "in_rev-vdW-DF2": {"copies_by_their_bonds": {"C to 1 Co (×2); C to 1 Si": 2}, "bonds_to_the_slab_Å": {"C–Co": "2.12 to 2.21", "C–Si": "2.02"}, "to_the_nearest_other_copy_Å": "4.12", "mean_bader_charge_e": -0.59, "work_function_eV": 4.42, "largest_move_of_a_slab_atom_Å": 0.19, "structure_Å": "C 10.71 5.95 1.97; C 11.92 6.66 2.20; C 11.58 8.01 2.60; C 10.22 8.15 2.61; C 9.59 6.93 2.11; C 10.71 -0.30 1.97; C 11.92 0.41 2.20; C 11.58 1.76 2.60; C 10.22 1.90 2.61; C 9.59 0.68 2.11"}}, {"copies": 3, "per_nm²": 1.9, "each_further_copy_eV": {"rev-vdW-DF2": 4.86, "r²SCAN+rVV10": 5.51, "optB88-vdW": 4.82, "RPBE": 6.52, "range": "1.70 eV, 31% of their mean size (0.69 eV without RPBE)", "signs": "agree"}, "mean_of_all_copies_eV": {"rev-vdW-DF2": 4.8, "r²SCAN+rVV10": 5.44, "optB88-vdW": 4.77, "RPBE": 6.42}, "in_rev-vdW-DF2": {"copies_by_their_bonds": {"C to 1 Co (×2); C to 1 Si": 3}, "bonds_to_the_slab_Å": {"C–Co": "2.12 to 2.21", "C–Si": "2.01 to 2.02"}, "to_the_nearest_other_copy_Å": "3.94 to 4.10", "mean_bader_charge_e": -0.62, "work_function_eV": 4.33, "largest_move_of_a_slab_atom_Å": 0.2, "structure_Å": "C 4.42 -0.31 1.97; C 5.67 0.34 2.20; C 5.39 1.72 2.59; C 4.04 1.93 2.58; C 3.34 0.73 2.10; C 10.72 5.95 1.97; C 11.93 6.66 2.19; C 11.59 8.01 2.60; C 10.23 8.16 2.60; C 9.60 6.94 2.11; C 10.69 -0.32 1.97; C 11.92 0.36 2.20; C 11.61 1.72 2.60; C 10.26 1.90 2.61; C 9.59 0.69 2.10"}}, {"copies": 4, "per_nm²": 2.6, "each_further_copy_eV": {"rev-vdW-DF2": 4.83, "r²SCAN+rVV10": 5.5, "optB88-vdW": 4.78, "RPBE": 6.57, "range": "1.79 eV, 33% of their mean size (0.72 eV without RPBE)", "signs": "agree"}, "mean_of_all_copies_eV": {"rev-vdW-DF2": 4.81, "r²SCAN+rVV10": 5.46, "optB88-vdW": 4.77, "RPBE": 6.46}, "in_rev-vdW-DF2": {"copies_by_their_bonds": {"C to 1 Co (×2); C to 1 Si": 4}, "bonds_to_the_slab_Å": {"C–Co": "2.12 to 2.19", "C–Si": "2.02"}, "to_the_nearest_other_copy_Å": "3.93", "mean_bader_charge_e": -0.63, "work_function_eV": 4.29, "largest_move_of_a_slab_atom_Å": 0.2, "structure_Å": "C 11.92 0.35 2.20; C 10.69 -0.33 1.96; C 9.59 0.68 2.10; C 10.24 1.89 2.61; C 11.60 1.71 2.61; C 11.91 6.62 2.20; C 10.69 5.93 1.96; C 9.58 6.93 2.10; C 10.24 8.15 2.60; C 11.60 7.97 2.60; C 4.44 5.92 1.96; C 5.66 6.60 2.20; C 5.35 7.96 2.61; C 4.00 8.14 2.61; C 3.34 6.93 2.10; C 4.44 -0.32 1.96; C 5.66 0.37 2.20; C 5.35 1.73 2.60; C 3.99 1.90 2.61; C 3.33 0.68 2.10"}}, {"copies": 5, "per_nm²": 3.2, "each_further_copy_eV": {"rev-vdW-DF2": 6.71, "r²SCAN+rVV10": 7.32, "optB88-vdW": 6.61, "RPBE": 8.52, "range": "1.91 eV, 26% of their mean size (0.71 eV without RPBE)", "signs": "agree"}, "mean_of_all_copies_eV": {"rev-vdW-DF2": 5.19, "r²SCAN+rVV10": 5.83, "optB88-vdW": 5.14, "RPBE": 6.87}, "in_rev-vdW-DF2": {"copies_by_their_bonds": {"C to 1 Co (×2); C to 1 Si": 3, "C to 1 Co; C to 1 Si": 1, "C to 1 Si": 1}, "bonds_to_the_slab_Å": {"C–Co": "2.10 to 2.35", "C–Si": "1.99 to 2.03"}, "to_the_nearest_other_copy_Å": "3.10 to 3.65", "mean_bader_charge_e": -0.61, "work_function_eV": 4.23, "largest_move_of_a_slab_atom_Å": 0.21, "structure_Å": "C 11.65 0.26 2.43; C 10.47 -0.36 1.96; C 9.38 0.67 2.02; C 9.97 1.81 2.70; C 11.30 1.59 2.91; C 11.91 6.51 2.20; C 10.65 5.90 1.95; C 9.60 6.95 2.11; C 10.33 8.12 2.63; C 11.67 7.87 2.63; C 4.33 5.72 1.86; C 5.47 6.30 2.46; C 5.04 7.48 3.16; C 3.70 7.69 2.95; C 3.18 6.66 2.06; C 2.77 0.97 2.12; C 3.75 1.66 2.97; C 3.44 2.98 3.08; C 2.22 3.25 2.34; C 1.75 2.02 1.83; C 7.13 9.88 2.75; C 7.51 10.98 3.49; C 6.58 12.04 3.25; C 5.61 11.59 2.36; C 5.93 10.21 2.00"}}, {"copies": 6, "per_nm²": 3.8, "each_further_copy_eV": {"rev-vdW-DF2": 6.0, "r²SCAN+rVV10": 6.78, "optB88-vdW": 5.86, "RPBE": 7.81, "range": "1.95 eV, 29% of their mean size (0.92 eV without RPBE)", "signs": "agree"}, "mean_of_all_copies_eV": {"rev-vdW-DF2": 5.32, "r²SCAN+rVV10": 5.99, "optB88-vdW": 5.26, "RPBE": 7.03}, "in_rev-vdW-DF2": {"copies_by_their_bonds": {"C to 1 Co (×2); C to 1 Si": 3, "C to 1 Si": 1, "C to 1 Co": 1, "C to 1 Co; C to 1 Si": 1}, "bonds_to_the_slab_Å": {"C–Co": "2.09 to 2.34", "C–Si": "2.00 to 2.04"}, "to_the_nearest_other_copy_Å": "3.16 to 3.21", "mean_bader_charge_e": -0.55, "work_function_eV": 4.37, "largest_move_of_a_slab_atom_Å": 0.22, "structure_Å": "C 7.47 8.65 1.82; C 8.68 9.22 2.33; C 8.33 10.38 3.11; C 6.98 10.58 3.05; C 6.37 9.63 2.13; C 10.32 1.91 3.70; C 10.15 0.77 2.95; C 9.02 0.96 2.05; C 8.52 2.32 2.34; C 9.32 2.86 3.33; C 5.01 5.63 2.17; C 6.28 5.72 2.90; C 6.13 6.64 3.92; C 4.78 7.14 3.91; C 4.10 6.53 2.88; C 4.37 0.05 1.99; C 5.51 0.86 2.22; C 5.07 2.19 2.52; C 3.70 2.25 2.44; C 3.18 0.95 2.03; C 11.65 6.29 2.40; C 12.90 5.98 3.06; C 13.19 4.66 2.90; C 12.17 4.02 2.07; C 11.13 5.09 1.88; C 2.35 9.46 2.39; C 1.15 8.90 1.88; C 0.06 9.91 2.08; C 0.69 10.96 2.89; C 2.02 10.69 3.05"}}, {"copies": 7, "per_nm²": 4.5, "each_further_copy_eV": {"rev-vdW-DF2": 7.29, "r²SCAN+rVV10": 8.04, "optB88-vdW": 7.16, "RPBE": 9.15, "range": "1.99 eV, 25% of their mean size (0.88 eV without RPBE)", "signs": "agree"}, "mean_of_all_copies_eV": {"rev-vdW-DF2": 5.6, "r²SCAN+rVV10": 6.28, "optB88-vdW": 5.53, "RPBE": 7.33}, "in_rev-vdW-DF2": {"copies_by_their_bonds": {"C to 1 Co; C to 1 Si": 2, "C to 1 Co (×2); C to 1 Si": 1, "C to 1 Co and 1 Si; H to 1 Co": 1, "C to 1 Si": 1, "C to 1 Co": 1, "C to 1 Si; H to 1 Co": 1}, "bonds_to_the_slab_Å": {"C–Co": "2.05 to 2.36", "C–Si": "2.00 to 2.08", "H–Co": "1.63 to 1.73"}, "to_the_nearest_other_copy_Å": "2.97 to 3.27", "mean_bader_charge_e": -0.55, "work_function_eV": 4.34, "largest_move_of_a_slab_atom_Å": 0.22, "structure_Å": "C 1.64 8.09 1.81; C 2.63 6.99 2.03; C 3.59 7.53 2.99; C 3.33 8.86 3.19; C 2.17 9.25 2.43; C 5.78 10.32 2.06; C 4.74 11.38 1.85; C 5.20 12.55 2.52; C 6.37 12.20 3.27; C 6.71 10.89 3.03; C 7.88 7.68 2.63; C 8.93 8.26 1.78; C 10.08 8.46 2.70; C 9.72 8.04 3.95; C 8.36 7.55 3.91; C 12.11 4.03 2.05; C 11.56 5.37 2.33; C 12.34 5.94 3.33; C 13.35 5.01 3.73; C 13.21 3.86 2.98; C 1.15 -0.48 3.70; C 1.00 0.35 2.61; C -0.33 0.13 2.02; C -0.92 -0.95 2.84; C -0.03 -1.30 3.83; C 4.44 3.56 3.61; C 5.64 4.20 4.11; C 6.20 4.92 3.10; C 5.41 4.75 1.85; C 4.28 3.89 2.30; C 8.03 2.19 1.89; C 8.66 3.30 2.53; C 9.69 2.83 3.38; C 9.80 1.45 3.24; C 8.90 0.99 2.20"}}, {"copies": 8, "per_nm²": 5.1, "each_further_copy_eV": {"rev-vdW-DF2": 8.2, "r²SCAN+rVV10": 9.29, "optB88-vdW": 7.66, "RPBE": 9.65, "range": "1.99 eV, 23% of their mean size (1.63 eV without RPBE)", "signs": "agree"}, "mean_of_all_copies_eV": {"rev-vdW-DF2": 5.93, "r²SCAN+rVV10": 6.66, "optB88-vdW": 5.8, "RPBE": 7.62}, "in_rev-vdW-DF2": {"copies_by_their_bonds": {"C to 1 Co": 8}, "bonds_to_the_slab_Å": {"C–Co": "2.07"}, "to_the_nearest_other_copy_Å": "2.94 to 2.96", "mean_bader_charge_e": -0.18, "work_function_eV": 4.48, "largest_move_of_a_slab_atom_Å": 0.19, "structure_Å": "C 8.25 2.30 3.10; C 8.79 3.25 2.13; C 8.48 4.56 2.69; C 7.81 4.40 3.89; C 7.67 2.99 4.14; C 5.15 5.40 3.09; C 5.66 6.37 2.13; C 5.33 7.67 2.69; C 4.66 7.49 3.89; C 4.55 6.08 4.14; C 5.14 11.66 3.10; C 5.67 12.62 2.13; C 5.34 13.93 2.68; C 4.67 13.76 3.89; C 4.55 12.35 4.14; C 1.99 8.57 3.11; C 2.54 9.51 2.13; C 2.24 10.83 2.68; C 1.57 10.68 3.88; C 1.42 9.28 4.14; C 1.99 2.31 3.10; C 2.54 3.26 2.13; C 2.23 4.57 2.68; C 1.55 4.41 3.88; C 1.41 3.01 4.13; C 11.40 11.64 3.09; C 11.91 12.61 2.12; C 11.57 13.91 2.70; C 10.91 13.72 3.90; C 10.80 12.31 4.14; C 10.80 6.10 4.14; C 11.39 5.41 3.10; C 11.91 6.37 2.12; C 11.59 7.67 2.69; C 10.93 7.50 3.89; C 8.25 8.54 3.10; C 8.79 9.50 2.13; C 8.47 10.80 2.69; C 7.80 10.64 3.89; C 7.66 9.23 4.14"}}], "denser_layers": "With 9 copies PET-MAD's relaxations left no such layer: two copies came within bonding distance (28 starts); a copy rose out of contact with the slab (4 starts). DFT didn't try that count. So the last row is where the search ended, and a real layer may saturate before or after it.", "unevenness": "In rev-vdW-DF2 these counts lie above patches of a thinner and a denser layer: 5 (0.35 eV a cell). Either the copies gather into islands, or the cell or the search missed a lower arrangement.", "whether_the_methods_agree_on_further_copies": {"margin_eV": 0.05, "on_each_member's_sign": {"agree": 8, "disagree": 0}, "on_each_pair's_order": {"agree": 24, "disagree": 0, "too_close_to_tell": 4}}, "run_times": ["a search for a fragment's layers with the learned potential PET-MAD (228 atoms): 5,561 s on 16 vCPUs (AMD EPYC).", "anneals by molecular dynamics, and relaxations with a learned potential, and not DFT, 8 runs (138 to 208 atoms): 119 to 165 s each on one shared H100.", "relaxations with a learned potential, and not DFT, 8 runs (138 to 208 atoms): 2 to 5 s each on one shared H100.", "rev-vdW-DF2 relaxation of a slab in our DFT code, 35 runs (128 to 208 atoms): 64 to 1,138 s each on 16 vCPUs (AMD EPYC).", "rev-vdW-DF2 single point on a slab in our DFT code, with a search for lower electronic states, 10 runs (128 to 208 atoms): 55 to 3,069 s each on 16 vCPUs (AMD EPYC).", "r²SCAN+rVV10 single point on a slab in our DFT code, with a search for lower electronic states, 9 runs (128 to 208 atoms): 196 to 352 s each on 16 vCPUs (AMD EPYC).", "optB88-vdW single point on a slab in our DFT code, with a search for lower electronic states, 9 runs (128 to 208 atoms): 63 to 86 s each on 16 vCPUs (AMD EPYC).", "RPBE single point on a slab in our DFT code, with a search for lower electronic states, 9 runs (128 to 208 atoms): 44 to 73 s each on 16 vCPUs (AMD EPYC)."]}